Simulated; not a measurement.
{"formula": "Au2ZnIn", "space_group": "Pmmn", "property": "Bader charges", "method": {"name": "r²SCAN, with Bader's analysis of the density", "program": "our DFT code", "known_error": "In our tests on over 100 crystals, our DFT code's and VASP's mean charges of an element differed by 0.01 e in the median, and by about 0.3 e at most, in perchlorates, where our DFT code's match a calculation with all the electrons."}, "notes": ["A Bader charge is not an oxidation state: in a salt it's usually smaller, and in an alloy it also counts how the atoms share the space.", "Our own script averages the atoms' charges, and gives any maximum of the density on a bond between two like atoms of a non-metal or metalloid to those atoms.", "Electrons between the atoms, as in an electride, count as an atom's unless the density has a maximum there.", "The values leave out spin–orbit coupling."], "values": {"mean_charges_e": {"Au": -0.65, "Zn": 0.53, "In": 0.77}, "mean_basin_volumes_Å3": {"Au": 23.2, "Zn": 13.7, "In": 19.3}}, "structure": {"origin_choice": 2, "cell": {"a": 4.373, "b": 5.64, "c": 6.43}, "sites": [["Au", "4e", 0.25, 0.503, 0.221], ["Zn", "2a", 0.25, 0.25, 0.8698], ["In", "2b", 0.25, 0.75, 0.6135]], "relaxed_in": "r²SCAN", "starting_structure": "a calculated one from the Alexandria database"}, "ground_state": {"method": "r²SCAN", "program": "our DFT code", "energy_above_hull_meV_per_atom": 35, "magnetic_order": "none"}, "run_times": {"this_property": ["Our DFT code, r²SCAN single point with Bader charges (8 atoms, 588 k-points): 27 s on 4 vCPUs (AMD EPYC)."]}}